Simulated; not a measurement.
{"formula": "Rb4CaMn3F12", "space_group": "Im-3m", "property": "orbital make-up of the electronic states", "method": {"name": "r²SCAN+U (U = 1.7 eV on Mn), with Löwdin's projections of the states", "program": "our DFT code", "known_error": "In our tests on eleven compounds of Cr to Ni, VASP's U, which acts on other orbitals than our DFT code's, gave the d states 1 to 9 points more of the valence edge, in one made the lowest empty state another band's, and moved the d states' centre up by up to 0.4 eV and the anion's p down by up to 0.6 in the five where those were compared, while another choice of orbitals often changes a share by 10 to 60% of itself."}, "notes": ["Our DFT code projects the states on free atoms' orbitals, made orthogonal by Löwdin's method, and our own script averages over energy, so counts and shares are approximate.", "A shell's centre is the mean energy of the middle 80% of its filled states, over all its element's atoms, and its marks are the means around their 10% and 90% points. Its count includes its share of the bonds, so a formally empty shell has one too.", "What a shell has below the lowest energy that is counted, as in the 2s bands of N, O and F, is left out, so its count can be short.", "Energies are from the valence-band top, and states are counted down to −12 eV, or −17 for Rb 4p. A shell may have gaps between its marks, so its centre is a mean and needn't be a level. Weight in a distant band can pull a mark far out, and the centre too.", "The U lowers the filled states of the shell that it acts on and raises the empty ones, so these figures depend on its size.", "The shares of the highest filled and the lowest empty state are means over any states that are degenerate with them. Those within 0.3 eV can differ, since a flatter band nearby can outweigh that state.", "The empty d shell of Ca is projected on for the shares, and not for the counts.", "The d shell of Ca is wide enough to take in part of the neighbours' states, so its weight in the filled states can be too high.", "These states are calculated without spin–orbit coupling, which would split Rb 4p.", "The remaining notes are on the crystal's structure and ground state.", "In our tests on five chlorides and bromides, the gap in r²SCAN with a U was up to 1.5 eV too narrow. We have tested no fluoride, whose gap may be several eV too narrow.", "r²SCAN+U can choose the wrong magnetic order, or give one to a crystal that really has none."], "caution": "Some of these results are doubtful; see the notes after them.", "values": {"filled_shells": {"Rb 4p": {"electrons_per_atom": 6.0, "centre_eV": -9.72, "lower_mark_eV": -9.9, "upper_mark_eV": -9.6}, "Mn 3d": {"electrons_per_atom": 5.1, "centre_eV": -1.7, "lower_mark_eV": -4.9, "upper_mark_eV": -0.1}, "F 2p": {"electrons_per_atom": 5.8, "centre_eV": -4.0, "lower_mark_eV": -5.2, "upper_mark_eV": -2.9}}, "shares_within_0.3_eV_of_the_valence_band_top_percent": {"Mn 3d": 71, "F 2p": 25, "the rest": 3}, "shares_within_0.3_eV_of_the_conduction_band_bottom_percent": {"F 2p": 2, "Mn 3d": 1, "the rest": 97}, "shares_of_the_highest_filled_state_percent": {"Mn 3d": 69, "F 2p": 28, "the rest": 2}, "shares_of_the_lowest_empty_state_percent": {"Mn 3d": 1, "F 2p": 1, "the rest": 99}}, "structure": {"cell": {"a": 8.587}, "sites": [["Rb", "8c", 0.25, 0.25, 0.25], ["Ca", "2a", 0, 0, 0], ["Mn", "6b", 0, 0.5, 0.5], ["F", "12d", 0.25, 0, 0.5], ["F", "12e", 0.2574, 0, 0]], "relaxed_in": "r²SCAN+U (U = 1.7 eV on Mn)", "starting_structure": "a calculated one from the Alexandria database"}, "ground_state": {"method": "r²SCAN+U", "program": "our DFT code", "energy_above_hull_meV_per_atom": 2, "magnetic_order": "antiferromagnetic"}, "notes_on_the_results": {"notes": ["The highest energy at which Rb 4p holds most of the states is −9.52 eV, and the next band begins 3.55 eV above that.", "The rest of the states lies in shells that aren't named, such as most elements' outer s, or in no orbital, as between the atoms. At the conduction-band bottom it is so large that the named shells are a poor description. Most metals' empty p shells aren't projected on, so their neighbours' counts and shares take in part of that weight."]}, "run_times": {"this_property": ["Our DFT code, r²SCAN+U single point with density of states, 2 runs (40 atoms, 3×3×3 k-mesh, 7×7×7 k-mesh for the density of states, spin-polarised): 50 to 57 s each on 16 vCPUs (Intel Xeon).", "Of these, the runs added for the analysis of the shells (methods run: r²SCAN+U) used 13 vCPU-minutes.", "Of these, the runs added for the analysis of the band edges (methods run: r²SCAN+U) used 15 vCPU-minutes.", "A calculation may also rest on runs that weren't added for it."]}}